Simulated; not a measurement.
{"formula": "Sr3Co2WO9", "space_group": "C2/m", "property": "band gap and magnetic moments under pressure", "method": {"name": "r²SCAN+U (U = 2.3 eV on Co and 3 eV on W), from cells of slightly less and more volume with the shape and atoms relaxed, at 0 K", "program": "dft", "known_error": "In our tests of r²SCAN on nine mostly stiff crystals without moments, the gap's dE/d ln V was on average 1.0 eV from the measured one and its dE/dP 7 meV per GPa, though a soft crystal's error per GPa can be many times that, and those tests say nothing of a magnet's slopes."}, "notes": ["The slopes leave out spin–orbit coupling, which can change them.", "The remaining notes are on the crystal's structure and ground state.", "In our tests on oxides, the gap in r²SCAN with a U missed measured ones by 0.5 eV on average, and was about as often too wide as too narrow.", "r²SCAN+U can choose the wrong magnetic order, or give one to a crystal that really has none."], "caution": "Some of these results are doubtful; see the notes after them.", "values": {"gap_slope_with_pressure_meV_per_GPa": -0.5, "gap_slope_with_log_volume_eV": 0.08, "least_direct_gap_slope_with_log_volume_eV": -2.75, "log_moment_slope_with_log_volume": 0.06, "hydrostatic_bulk_modulus_GPa": 160}, "structure": {"cell": {"a": 9.607, "b": 16.564, "c": 5.598, "beta": 125.48}, "sites": [["Sr", "4i", 0.2609, 0, 0.7614], ["Sr", "8j", 0.2439, 0.3396, 0.7434], ["Co", "2a", 0, 0, 0], ["Co", "2d", 0, 0.5, 0.5], ["Co", "4g", 0, 0.3391, 0], ["W", "4h", 0, 0.1683, 0.5], ["O", "4i", 0.2384, 0, 0.2005], ["O", "8j", 0.0176, 0.4159, 0.2684], ["O", "8j", 0.0226, 0.0872, 0.2832], ["O", "8j", 0.0227, 0.2493, 0.2798], ["O", "8j", 0.2425, 0.168, 0.7856]], "relaxed_in": "r²SCAN+U (U = 2.3 eV on Co and 3 eV on W)", "starting_structure": "a calculated one from the Materials Project"}, "ground_state": {"method": "r²SCAN+U", "program": "dft", "energy_above_hull_meV_per_atom": 16, "band_gap_eV": 1.1, "band_gap_with_spin_orbit_eV": 1.1, "magnetic_order": "ferrimagnetic", "kind_of_order_is_decided_in_this_method": false}, "notes_on_the_results": {"notes": ["With 2% less and more volume (steps of 0.02 in ln V), and the shape and atoms relaxed, in the same magnetic order, the pressure changes by +3.36 and −3.05 GPa, which is a bulk modulus of 160 GPa. Each 1% of volume changes a by 0.32%, b by 0.35% and c by 0.31%, and the angles too.", "The r²SCAN+U gap changes by −5 meV when squeezed and by −2 meV when stretched, so dE/d ln V is 0.08 eV and dE/dP is −0.5 meV per GPa. The two sides differ, so that slope is rough.", "The least direct gap changes by +51 meV when squeezed and by −59 meV when stretched, so its dE/d ln V is −2.75 eV and its dE/dP is 17.1 meV per GPa.", "The integral of the spin density's size, which is 0.48 μB per atom, changes by −0.12% when squeezed and by +0.11% when stretched, so d ln m/d ln V is 0.06. The net moment doesn't change.", "A small strain leads to a lower energy, so the structure may be unstable, and these results are for it with its symmetry kept.", "A slope of under 1 eV in the volume is within the method's error, so even its sign is unsure.", "The remaining notes are on the crystal's structure and ground state.", "The crystal's relaxation began in space group Immm with 30 atoms in the primitive cell, and didn't keep that symmetry."]}, "run_times": {"this_property": ["r²SCAN+U relaxation in a fixed cell, 7 runs (30 atoms, 120 k-points, spin-polarised): from 96 s (5 steps) to 4.3 min (3 steps) on 16 vCPUs (Intel Xeon), summing to 21 min.", "r²SCAN+U single point with band energies, 3 runs (30 atoms, 120 k-points, bands at 54 k-points, spin-polarised): 72 s to 2.7 min each on 16 vCPUs (Intel Xeon), summing to 5.6 min.", "Together these used 7.1 vCPU-hours."]}}